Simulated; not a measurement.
{"formula": "Zr2At5Cl", "space_group": "Amm2", "property": "electric field gradients and quadrupole couplings", "method": {"name": "r²SCAN+rVV10", "program": "dft", "known_error": "In our tests on 74 crystals, 83 quadrupole couplings of various elements lay typically 10% from the measured ones, and within 25% four times in five, though small ones can be far off."}, "notes": ["The gradients are for atoms at rest. Vzz is the tensor's principal value of largest size. A coupling is the size of eQVzz/h, for the isotope's tabulated quadrupole moment Q (Stone, IAEA, INDC(NDS)-0833, 2021). A site's number counts its element's sites in the structure's order.", "Spin–orbit coupling is left out, which can move the gradients at and beside At. In our tests it moved some heavy elements' by next to nothing, and Bi's in Bi₂Se₃ by over half.", "We haven't compared a gradient at At1, At2 and At3 with measurement, so the known error doesn't cover it.", "The remaining notes are on the crystal's structure and ground state.", "Nearly all the compounds of At from which the hull is built are copies of like elements' compounds, so a missing competing phase is likelier than usual.", "Spin–orbit coupling, left out unless a result names it, is strong in At. In our r²SCAN tests it raised four astatides' formation energies by 0.2 eV per At atom, lowered KAtF₄'s by as much, and narrowed the astatides' gaps by up to 0.9 eV.", "The ground state's two gaps alone don't show whether spin–orbit coupling has inverted the bands."], "caution": "Some of these results are doubtful; see the notes after them.", "structure": {"cell": {"a": 6.599, "b": 13.012, "c": 7.387}, "sites": [["Zr", "4c", 0.2686, 0, 0], ["At", "2a", 0, 0, 0.3306], ["At", "4d", 0, 0.1592, 0.8169], ["At", "4e", 0.5, 0.1729, 0.1629], ["Cl", "2b", 0.5, 0, 0.7236]], "relaxed_in": "r²SCAN+rVV10", "starting_structure": "a guess, made by putting other elements into another crystal's structure, with its cell estimated from like compounds, by learned potentials and a fit to DFT's volumes"}, "values": {"sites": {"Zr": {"Vzz_1e21_V_per_m2": -11.6, "asymmetry": 0.07, "isotope": "91Zr", "quadrupole_coupling_size_MHz": 49.2, "highest_NQR_line_MHz": 14.8}, "At1": {"Vzz_1e21_V_per_m2": -40.0, "asymmetry": 0.88}, "At2": {"Vzz_1e21_V_per_m2": -44.5, "asymmetry": 0.71}, "At3": {"Vzz_1e21_V_per_m2": 36.5, "asymmetry": 0.85}, "Cl": {"Vzz_1e21_V_per_m2": -3.9, "asymmetry": 0.33, "Vzz_axis": "along b", "isotope": "35Cl", "quadrupole_coupling_size_MHz": 7.7, "highest_NQR_line_MHz": 3.91}}}, "ground_state": {"method": "r²SCAN+rVV10", "program": "dft", "energy_above_hull_meV_per_atom": 13, "magnetic_order": "none"}, "notes_on_the_results": {"notes": ["By Löwdin's projections, Cl's p orbital along the axis of Vzz holds 1.85 electrons, and the two across it 1.77 each on average. These counts move charge from anions to cations, so they compare only between sites with like neighbours, and to about 0.03 electron. In our tests an imbalance of under 0.2 electron followed the gradient poorly.", "Where the asymmetry is near 1, Vzz's sign and axis say little.", "The remaining notes are on the crystal's structure and ground state.", "In r²SCAN+rVV10, a gap as narrow as this crystal's is often half the real one, or less."]}, "run_times": {"this_property": ["r²SCAN+rVV10 single point with electric field gradients (8 atoms, 120 k-points): 75 s on 4 vCPUs (Intel Xeon).", "r²SCAN+rVV10 single point (8 atoms, 120 k-points): 66 s on 4 vCPUs (Intel Xeon).", "Together these used 9.4 vCPU-minutes."]}}